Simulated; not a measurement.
{"formula": "Tl2CrCl3F", "space_group": "Cmmm", "property": "refractive index and optical absorption", "method": {"name": "r²SCAN+U+rVV10 by independent particles, moved to HSE06's gap, without excitons, local fields, phonons or spin–orbit coupling", "program": "dft", "known_error": "We have no test on magnets, and in our tests on 54 other crystals with direct gaps over 1.2 eV, it missed the refractive index measured below the gap by 3% on average."}, "notes": ["Those differ slightly, which adds to the error of any difference between the runs, and can by itself fail a check.", "In a magnet one shift for all transitions is crude, and those within an ion's own shell, which colour many such crystals, are missing. If p, d or f levels of Tl form a band edge, spin–orbit coupling mixes them, which can brighten a weak or forbidden transition, though not one that parity forbids, and can shrink the spread between polarisations.", "Spin–orbit coupling, which is left out, narrows the band gap by an estimated 0.27 eV, and may move the onsets by as much.", "The onsets share the error of HSE06's gap. In our tests on 44 magnetic insulators of 3d metals, HSE06 missed the measured gap, mostly an edge of absorption, by 0.7 eV on average, and was usually too wide.", "The remaining notes are on the crystal's structure and ground state.", "In our tests on five chlorides and bromides, the gap in r²SCAN with a U was up to 1.5 eV too narrow. We have tested no fluoride, whose gap may be several eV too narrow.", "With spin–orbit coupling a gap in r²SCAN+U+rVV10 is usually too narrow, so it needn't be nearer the real one than the gap without.", "r²SCAN+U+rVV10 can choose the wrong magnetic order, or give one to a crystal that really has none.", "With a U, an order of the d orbitals can distort a crystal far more than it really does."], "caution": "Some of these results are doubtful; see the notes after them.", "structure": {"cell": {"a": 5.339, "b": 15.396, "c": 3.92}, "sites": [["Tl", "4i", 0, 0.1586, 0], ["Cr", "2c", 0.5, 0, 0.5], ["Cl", "2d", 0, 0, 0.5], ["Cl", "4j", 0, 0.339, 0.5], ["F", "2b", 0.5, 0, 0]], "relaxed_in": "r²SCAN+U+rVV10 (U = 1 eV on Cr)", "starting_structure": "a calculated one from the Alexandria database"}, "values": {"refractive_index_at_long_wavelengths": 2.06, "electronic_permittivity": 4.26, "refractive_index_at_589_nm": 2.14, "refractive_index_at_589_nm_by_polarisation": {"along a": 2.14, "along b": 2.18, "along c": 2.09}, "birefringence_at_long_wavelengths": 0.065, "birefringence_at_589_nm": 0.085, "abbe_number": null, "onset_of_direct_absorption_at_1_per_μm_eV": 2.98, "onset_above_band_gap_eV": 0.74, "onset_of_direct_absorption_at_10_per_μm_eV": 5.02, "direct_absorption_at_589_nm_per_μm": 0, "efficiency_of_an_ideal_solar_cell_0.5_μm_thick_by_direct_absorption_percent": 5.2}, "ground_state": {"method": "r²SCAN+U+rVV10", "program": "dft", "energy_above_hull_meV_per_atom": 0, "magnetic_order": "antiferromagnetic"}, "notes_on_the_results": {"notes": ["Every transition is moved up by 0.96 eV, which makes the least direct gap 2.38 eV, as in HSE06. The band gap in HSE06 is 2.24 eV, and without phonons nothing is absorbed between the two.", "The transition across r²SCAN+U+rVV10's least direct gap is forbidden or nearly so: its Kane energy 2|p|²/m is under 0.01 eV. The first transition at that point whose mean Kane energy is 1 eV or more lies 1.73 eV higher.", "Direct absorption that is under 1 per μm, but can still matter in a thick piece, begins at the least direct gap of 2.38 eV.", "Some polarisation reaches 1 per μm at 2.69 eV, and at 3.69 eV all of them do, a spread of 1.00 eV. By axis, it is first reached at 2.97 eV along a, 2.69 eV along b and 3.69 eV along c. In between, the strongest absorption falls back to 0.95 per μm, at 2.84 eV.", "The mean index rises by 0.0661 from 656 to 486 nm, for an Abbe number of 17.2, which doesn't count, since the crystal absorbs at or near those wavelengths.", "The mean indices, the absorption, its onsets and the efficiency are from n and k averaged over the three principal polarisations, whose permittivities are the eigenvalues of the complex tensor. The electronic permittivity is the mean of those eigenvalues in the static limit, and so needn't be the mean index squared.", "Sunlight (AM1.5G) offers 9.9 mA/cm² above the band gap of 2.24 eV, of which a film 500 nm thick on a mirror, with no reflection at its front, absorbs 2.9 by direct transitions. With only the radiative loss of a perfect absorber with that gap, a film's efficiency would be 5.2%.", "The order of its spins splits polarisations that the given structure makes alike, so the spread of the onsets is unsure, and the birefringence may owe something to that order.", "The remaining notes are on the crystal's structure and ground state.", "The crystal's relaxation began in space group Immm with 7 atoms in the primitive cell, and didn't keep that symmetry.", "The lowest calculated mixture of competing phases rests on the fitted energy of Cr, with which that metal's compounds are usually off by 0.1 eV for each of its atoms, and seldom by over 0.3. Alloys and other metal-rich compounds of Cr are left out in r²SCAN+U+rVV10, and one of them might lower the mixture."]}, "run_times": {"this_property": ["HSE06 single point with band energies (14 atoms, 30 k-points, bands at 5 k-points, spin-polarised): 54 s on 16 vCPUs (Intel Xeon).", "PBEsol+U single point (14 atoms, 9 k-points, spin-polarised): 6 s on 4 vCPUs (Intel Xeon).", "PBEsol+U single point (14 atoms, 9 k-points, spin-polarised): 4 s on 16 vCPUs (Intel Xeon).", "PBEsol+U search for the lowest filling of the orbitals (14 atoms, 9 k-points, spin-polarised, light settings): 10 s on 4 vCPUs (Intel Xeon).", "HSE06 single point with band energies (14 atoms, 30 k-points, bands at 5 k-points, spin-polarised): 6.2 min on 16 vCPUs (Intel Xeon).", "r²SCAN+U+rVV10 single point with independent-particle optics, 2 runs (14 atoms, 144 k-points, spin-polarised): 33 s (1 k-point for the optics, 31 empty bands) and 36 min (70 empty bands, k·p interpolation between the k-points) on 16 vCPUs (Intel Xeon).", "Together these used 12 vCPU-hours."]}}